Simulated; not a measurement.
{"material": "amorphous Zr₇₉Si₂₁", "nominal_atomic_percent": {"Si": 21.0, "Zr": 79.0}, "how_its_cells_were_made": "The learned potential PET-MAD-S 1.6 cooled 6 melts of about 100 atoms (starting temperature 2400 to 2600 K) at 26 to 28 K/ps, with its pressure corrected to DFT's, to 45% of their starting temperature, and then to 300 K in a few ps. VASP, in r²SCAN at one k-point, without spin, then relaxed each glass's atoms and volume at 0 K. So fast a quench leaves more disorder than a real glass has, and the composition may really crystallise or unmix.", "cell": "Number 3 of 6. One cell's values scatter about the glass's.", "atoms_in_the_cell": {"Si": 21, "Zr": 79}, "structure": {"method": "A learned potential's quench, relaxed in r²SCAN by VASP.", "cubic_cell_side_angstrom": 12.853, "positions_angstrom": {"Si": [[2.65, 3.4, 3.49], [8.42, 2.65, 2.72], [10.6, 2.27, 8.07], [6.66, 5.92, 6.5], [9.59, 0.24, 0.05], [5.37, 0.75, 7.26], [0.47, 11.49, 6.23], [10.24, 4.82, 5.12], [7.06, 9.34, 10.22], [11.33, 11.77, 10.11], [8.14, 9.51, 0.91], [11.61, 9.53, 3.28], [10.17, 5.57, 12.19], [5.46, 0.26, 3.11], [2.79, 5.44, 11.48], [1.2, 3.5, 8.78], [9.01, 6.68, 3.41], [4.22, 9.65, 7.95], [1.49, 8.85, 10.11], [12.05, 7.3, 7.22], [8.33, 9.61, 6.16]], "Zr": [[10.59, 10.92, 1.23], [3.65, 10.7, 10.51], [3.77, 8.11, 2.47], [5.2, 12.72, 0.16], [9.25, 7.07, 6.31], [10.06, 2.14, 5.23], [10.32, 7.66, 1.27], [1.4, 5.86, 3.05], [11.69, 6.97, 4.3], [0.57, 8.54, 1.54], [9.42, 0.98, 10.31], [3.15, 11.84, 6.72], [4.08, 6.56, 7.33], [3.24, 4.93, 1.29], [0.22, 5.54, 0.06], [10.84, 1.31, 2.26], [0.55, 2.87, 1.58], [6.0, 10.36, 2.48], [7.64, 4.61, 4.41], [11.54, 4.17, 10.13], [3.95, 8.95, 5.36], [10.7, 2.87, 12.57], [8.73, 4.19, 7.52], [7.52, 11.57, 11.89], [2.48, 0.37, 11.69], [6.59, 7.91, 4.65], [5.51, 5.67, 12.31], [2.94, 10.63, 0.7], [11.42, 12.1, 4.28], [4.49, 5.4, 4.45], [1.59, 9.13, 7.42], [6.08, 11.38, 5.54], [11.04, 12.49, 7.46], [10.04, 6.61, 9.31], [3.41, 11.48, 3.65], [1.07, 6.24, 9.25], [7.99, 7.31, 11.84], [12.32, 0.35, 12.52], [4.17, 7.61, 9.97], [6.63, 5.87, 9.27], [1.35, 3.12, 11.49], [2.36, 4.01, 6.42], [8.11, 0.99, 7.68], [5.56, 3.52, 7.08], [6.95, 1.69, 5.01], [11.18, 9.65, 6.11], [8.17, 4.01, 10.73], [8.87, 12.12, 5.33], [8.05, 12.74, 2.38], [8.09, 4.91, 1.1], [0.34, 10.51, 11.91], [5.99, 1.64, 9.99], [3.87, 1.59, 5.09], [1.04, 11.69, 8.96], [2.57, 7.89, 12.44], [12.73, 3.59, 4.48], [12.63, 1.33, 9.75], [11.97, 4.6, 7.18], [5.44, 9.11, 12.53], [1.22, 9.64, 4.34], [5.64, 3.0, 2.41], [3.91, 4.24, 9.44], [12.01, 7.64, 11.54], [11.77, 9.29, 9.12], [3.06, 1.2, 1.77], [1.22, 0.68, 4.23], [10.72, 4.49, 2.4], [0.56, 11.82, 2.01], [6.6, 8.43, 7.72], [4.46, 2.85, 12.31], [1.55, 6.77, 5.73], [6.66, 7.21, 1.9], [3.07, 1.4, 8.72], [9.92, 9.92, 11.45], [7.53, 1.97, 12.84], [0.48, 1.48, 6.9], [8.93, 10.67, 8.63], [6.04, 11.55, 8.89], [8.97, 9.45, 3.58]]}}, "density": {"method": "The volume that VASP's r²SCAN gave after the learned potential's quench.", "known_error": "Against 31 measured amorphous metals it was 3% high on average, and its root-mean-square error in a change was 9%.", "g_per_cm3": 6.1}, "resistivity": {"method": "Calculated by the Kubo–Greenwood formula, in r²SCAN without spin, by our plane-wave PAW DFT code, at 500 eV on a shifted 3×3×3 mesh. The formula's delta function is broadened to a half-width of 0.1 eV at 1/e of its height. The conductivity is averaged over the axes. The structure is VASP's relaxed one, with no thermal motion, so the temperature enters only by the Fermi function. Spin–orbit coupling, localisation beyond the cell, and a real sample's impurities, voids and surfaces are left out.", "known_error": "It narrowly missed our bar on 93 measured amorphous metals with under 40% of Mn, Fe and Co. It was about 10% low on average, and the root-mean-square error of the logarithm was 26% (32% among films), against 53% for one constant. By a split made afterwards, the 71 that are based on transition metals give 21% against 28%, with 83% of clearly different pairs in the right order, where our bar is 85%. All ten that measure over 300 µΩ cm came out at 0.4 to 0.7 of that. Only one of the 93 held nitrogen, and none was a boride or phosphide of an early transition metal.", "at_300_k_microohm_cm": 163.0, "at_other_broadenings_microohm_cm": {"0.05 eV": 165.0, "0.2 eV": 164.0, "0.4 eV": 166.0}, "notes_on_the_results": {"cautions": ["Among the checked alloys that were calculated at 100 to 200 µΩ cm, one constant did as well as this method (22%), so a small difference from another such alloy may not be real."]}}, "density_of_states": {"method": "Our sums over the same levels, in r²SCAN without spin, by our plane-wave PAW DFT code, each broadened by exp(−x²/s²) with s = 0.15 eV, and counting both spins.", "known_error": "It wasn't checked against measurements. A measured Sommerfeld coefficient is larger than the bare one, by the electrons' coupling to vibrations and spins.", "at_the_fermi_level_per_ev_and_atom": 0.96}, "run_times": ["r²SCAN ground state and Kubo–Greenwood sums in our DFT code (100 atoms): 306 s on 16 vCPUs (AMD EPYC)."]}